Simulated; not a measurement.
{"formula": "Ba2LuO4", "space_group": "I4/mmm", "property": "surface energy and work function", "of": {"face": "(0 0 1)", "termination": "O, with Ba at 0.26 Å beneath it as cut"}, "method": {"name": "r²SCAN on a slab", "program": "dft", "known_error": "In our r²SCAN tests on four faces of Fe and Ni, work functions were 0.25 to 1.0 eV too low, and Fe's mean surface energy matched measurement; other magnets' are untested."}, "notes": ["Those differ slightly, which adds to the error of any difference between the runs, and can by itself fail a check.", "The slab was started in the crystal's magnetic order, and no other was tried at the face.", "The surface stress is rough: in our test on one face of a metal, it went from 0.8 to 1.9 N/m with the mesh and the thickness.", "The cut breaks 10.9 Ba–O (2.58 Å) bonds per nm², for the two new faces together.", "The slab is bare and stoichiometric. A learned potential (PET-OMat) chose its cut and starting positions, from which r²SCAN relaxed it. A reconstruction may have been missed, and no other thickness was tried.", "The remaining notes are on the crystal's structure and ground state.", "r²SCAN can give a metal moments that are too large, or that the real one lacks, and can choose the wrong order."], "caution": "The crystal's structure or ground state is in some doubt; see the notes after the results.", "structure": {"cell": {"a": 4.283, "c": 13.367}, "sites": [["Ba", "4e", 0, 0, 0.356], ["Lu", "2a", 0, 0, 0], ["O", "4c", 0, 0.5, 0], ["O", "4e", 0, 0, 0.1633]], "relaxed_in": "r²SCAN", "starting_structure": "a calculated one from the Alexandria database", "slab": {"atoms": 28, "thickness_A": 13.4, "surface_cell": {"a": 4.28, "b": 8.57, "gamma": 90.0}}}, "values": {"surface_energy_J_per_m2": 0.53, "work_function_eV": 3.69, "tensile_surface_stress_averaged_over_directions_N_per_m": 0.5, "outer_atoms_move_out_from_slab_middle_A": {"O": {"least": -0.03, "greatest": 0.07}}}, "ground_state": {"method": "r²SCAN", "program": "dft", "energy_above_hull_meV_per_atom": 48, "magnetic_order": "ferromagnetic"}, "notes_on_the_results": {"notes": ["Relaxing doubles the face's cell.", "The remaining notes are on the crystal's structure and ground state.", "The crystal's carriers and moments are those of holes in its anions' p bands. A functional without exact exchange spreads such holes too far, and so can a hybrid on the same symmetric structure. A real crystal would probably trap them, on single anions or in bonds between two, and not be a magnetic metal."]}, "run_times": {"this_property": ["The learned potential PET-OMat, first guess at the structure, which DFT may not use (7 atoms): 10 s on 4 vCPUs (AMD EPYC).", "The learned potential PET-OMat, screening and relaxations of candidate slabs, 3 runs (at most 96 atoms): from 29 s (1 face) to 4.7 min (13 faces) on 16 vCPUs, summing to 6.1 min.", "r²SCAN relaxation in a fixed cell, 3 runs (spin-polarised, cell with vacuum): from 92 s (42 atoms, 27 k-points, 6 steps) to 2.3 min (28 atoms, 45 k-points, 6 steps) on 16 vCPUs (AMD EPYC), summing to 5.5 min.", "r²SCAN single point, 5 runs (spin-polarised): from 57 s (14 atoms, 832 k-points) to 2.9 min (28 atoms, 91 k-points, cell with vacuum) on 16 vCPUs (AMD EPYC), summing to 9.8 min.", "r²SCAN single point, 2 runs (14 atoms, spin-polarised): 1.8 min (882 k-points) and 1.9 min (910 k-points) on 16 vCPUs.", "r²SCAN relaxation in a fixed cell (56 atoms, 20 k-points, spin-polarised, cell with vacuum, 11 steps): 5.4 min on 16 vCPUs (Intel Xeon Platinum 8488C).", "r²SCAN single point (56 atoms, 42 k-points, spin-polarised, cell with vacuum): 20 min on 16 vCPUs (AMD EPYC).", "Together these used 13 vCPU-hours.", "These runs were for 4 cuts of its faces together."]}}